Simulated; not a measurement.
{"formula": "SrNiPt", "space_group": "P6_3/mmc", "property": "relaxed structure and formation energy", "method": {"name": "r²SCAN", "program": "our DFT code", "known_error": "On alloys and other crystals with few anions or none in our tests, it missed measured formation enthalpies by 0.05 eV per atom and volumes by 1.5% on average. Its competing phases and elements may have used any of our builds. Put on one zero, their energies agreed within 0.13 meV per atom in nine of ten, but about one magnetic run in fifty ended in another state."}, "notes": ["A learned potential took the relaxation's first steps, and DFT finished it. No distortion of lower symmetry was looked for, except any that an order of spins or orbitals brings, so the crystal may be unstable against one.", "The values with spin–orbit coupling rest on a further run, with no atom moved. All the others leave it out. In our tests on six compounds, our DFT code and VASP differed by 0.01 eV per atom on average in the coupling's effect on the formation energy.", "The hull is built from a list of measured and predicted phases of these elements, in the same method. Most of those were relaxed by a learned potential and then loosely by DFT, which in a few left the potential's cell as it was.", "In our tests the cohesive energies of 22 transition metals missed by 0.4 eV per atom on average, and a compound carries its elements' errors in proportion.", "The states at the Fermi level are averaged over about 0.1 eV.", "The formation energy is relative to fcc Sr (ferromagnetic in r²SCAN, unlike the real metal; the moments lower that metal by about 8 meV per Sr atom), ferromagnetic fcc Ni and fcc Pt.", "Our list of phases has no other structure of this formula, so none was compared."], "values": {"formation_energy_eV_per_atom": -0.505, "energy_above_hull_meV_per_atom": 96, "cohesive_energy_eV_per_atom": 4.55, "band_gap_eV": 0.0, "states_at_fermi_level_per_eV_per_atom": 0.32, "unenhanced_sommerfeld_coefficient_mJ_per_K2_per_mol_of_atoms": 0.74, "density_g_per_cm3": 8.74, "volume_Å3_per_atom": 21.62, "magnetic_order": "none", "formation_energy_with_spin_orbit_eV_per_atom": -0.482, "band_gap_with_spin_orbit_eV": 0.0, "states_at_fermi_level_with_spin_orbit_per_eV_per_atom": 0.3, "dimensions_of_bonding": 3, "is_polar": false, "nearest_neighbours_Å": {"Ni–Pt": 2.39, "Sr–Ni": 3.24}, "neighbours": {"Sr": "6 Ni at 3.24 Å and 6 Pt at 3.24 Å", "Ni": "3 Pt at 2.39 Å and 6 Sr at 3.24 Å", "Pt": "3 Ni at 2.39 Å and 6 Sr at 3.24 Å"}, "lowest_mixture_of_other_formulas": [{"formula": "SrPt", "space_group": "P6_3/mmc", "share_of_atoms": 0.667, "formation_energy_eV_per_atom": -0.902, "structure_is_by_analogy": true}, {"formula": "Ni", "share_of_atoms": 0.333}], "energy_above_that_mixture_meV_per_atom": 96}, "structure": {"cell": {"a": 4.142, "c": 8.728}, "sites": [["Sr", "2a", 0, 0, 0], ["Ni", "2c", "1/3", "2/3", 0.25], ["Pt", "2d", "1/3", "2/3", 0.75]], "relaxed_in": "r²SCAN", "before_relaxation": {"source": "a calculated one from the Alexandria database", "space_group": "P6_3/mmc", "cell": {"a": 4.194, "c": 8.737}, "sites": [["Sr", "2a", 0, 0, 0], ["Ni", "2c", "1/3", "2/3", 0.25], ["Pt", "2d", "1/3", "2/3", 0.75]]}}, "repeats": [{"of": "relaxation and ground state", "report": ["VASP relaxed SrNiPt again in r²SCAN, from our DFT code's structure but with its own starting spins, with VASP's own PAW files and energies of the elements. Our DFT code's values are in brackets.", "It has space group P6_3/mmc, with a = 4.143 Å (4.142 Å), c = 8.706 Å (8.728 Å).", "Formation energy: −0.510 eV per atom (−0.505).", "Volume: 21.57 Å³ per atom (21.62).", "Gap: 0.00 eV (0.00)."], "run_times": {"this_calculation": ["The learned potential PET-OMat, finite-difference Hessian to precondition DFT's relaxation, 2 runs (6 atoms): 9 s each on 4 vCPUs (Intel Xeon)."]}}], "notes_on_the_results": {"notes": ["No lower state came from starting with parallel spins."]}, "run_times": {"relaxation_and_ground_state": ["The learned potential PET-OMat, first guess at the structure, which DFT may not use (6 atoms): 8 s on 4 vCPUs (Intel Xeon).", "Our DFT code, r²SCAN single point, 5 runs (6 atoms): from 6 s (500 k-points, light settings) to 13 s (500 k-points, spin-polarised, light settings) on 4 vCPUs (AMD EPYC), summing to 47 s.", "Our DFT code, r²SCAN relaxation (6 atoms, 405 k-points, 5 steps): 10 s on 4 vCPUs (AMD EPYC).", "Our DFT code, r²SCAN relaxation (6 atoms, 864 k-points, 4 steps): 6 s on 16 vCPUs (AMD EPYC).", "Our DFT code, r²SCAN single point with band energies (6 atoms, 500 k-points, bands at 158 k-points): 12 s on 4 vCPUs (AMD EPYC).", "Our DFT code, r²SCAN single point with density of states (6 atoms, 196 k-points, 1,568-point k-mesh for the density of states): 14 s on 4 vCPUs (AMD EPYC).", "Our DFT code, r²SCAN+SOC single point with density of states (6 atoms, 196 k-points, 1,568-point k-mesh for the density of states): 19 s on 16 vCPUs (AMD EPYC).", "Together these used 13 vCPU-minutes."]}}